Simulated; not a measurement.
{"material": "amorphous SiO₂/largely crystalline HfO₂ with an oxide layer of 75% Pm and 25% Eu", "family": "dipole layers between amorphous silica and largely crystalline hafnia", "design": {"dopant": "Eu", "codopant": "Pm", "share": 75}, "added_cations_1e14_per_cm2": {"Eu": 1.81, "Pm": 5.44}, "method": "Learned potentials made this structure. NEP89 quenched the two films, and PET-MAD relaxed them, and then, with every mass set to 25 u, melted the middle of the stack at 5000 K, held it at 3200 K for 4.5 ps, cooled it to 1400 K in 9 ps and then to 100 K, and relaxed it. r²SCAN in VASP at 420 eV (PAW, Γ point, dipole correction) then relaxed it for up to 12 steps, towards 0.12 eV/Å. Atoms tagged 0 stayed where the potentials put them, and those tagged 2 moved as one body. A threshold shift is the vacuum step of a blank, which is the same stack with a layer of HfO₂, less this stack's. The learned potential is poor for open 4f shells, so it melted Y in place of Eu, and only the DFT relaxation tells the two apart. There Eu is trivalent, with its 4f electrons held in the core, so their levels are left out of the gap. The learned potential is poor for open 4f shells, so it melted La in place of Pm, and only the DFT relaxation tells the two apart. There Pm is trivalent, with its 4f electrons held in the core, so their levels are left out of the gap. Our DFT code has no PAW file of Eu, Gd or Yb with 4f in the core, so VASP calculated these cells. The undoped ones are our DFT code's.", "check_against_measurements": "This method missed its check: for six elements, differences between mean shifts were 0.32 V off, where 0.25 was allowed and predicting no change gives 0.44. That supports a large change's direction, and not its size. The other quantities are unchecked. No measured shift was compared for Eu. No measured shift was compared for Pm.", "limits": "There is no silicon channel, gate metal or fixed charge, and the layer was put at the interface by hand. The potentials have no explicit long-range electrostatics. PET-MAD's energies favour large dipoles more than r²SCAN's do, so it probably exaggerates differences between layers. The slab's free faces can set its gap. The melt's height is fixed by an assumed volume for each oxide, which the added thickness mostly repeats.", "note": "This is one small glass. Its step scatters from glass to glass by 0.6 to 1.2 V, depending on the layer, so only the mean of many is a prediction. A state's shares are of its weight inside VASP's PAW spheres, and another division would give other shares.", "caution": "Some of these results are doubtful; see the notes after them.", "zero_of_the_shifts": "The blank only adds HfO₂ to HfO₂, which should shift nothing, yet its vacuum step lies 0.26 ± 0.05 V from that of the stack with no layer, for an unknown cause. So the zero of these shifts is unsure by about that much, and those from the blank were mostly more negative than the measured ones.", "threshold_shift_of_all_cells_V": {"mean": -0.5, "standard_error": 0.063, "cells": 128, "mean_from_the_stack_with_no_layer": -0.236}, "r2SCAN": {"vacuum_step_hafnia_less_silica_eV": -1.718, "slab_gap_eV": 3.943, "highest_filled_state_shares": {"O": 0.94, "Si": 0.0, "Hf": 0.0, "Pm": 0.04, "Eu": 0.02}, "lowest_empty_state_shares": {"O": 0.15, "Si": 0.0, "Hf": 0.85, "Pm": 0.0, "Eu": 0.0}, "threshold_shift_V": 0.329, "largest_force_left_eV_per_angstrom": 0.09, "dopants": {"Eu": {"effective_coordination_number": 4.6, "oxygen_bond_angstrom": 2.251, "share_of_its_oxygens_on_Si": 0.8, "share_of_its_oxygens_on_Hf": 0.2}, "Pm": {"effective_coordination_number": 5.29, "oxygen_bond_angstrom": 2.354, "share_of_its_oxygens_on_Si": 0.61, "share_of_its_oxygens_on_Hf": 0.39}}, "Si_O_Si_bridges": 39, "oxygens_on_one_Si": 18, "O_O_bonds": 0}, "structure_from_the_learned_potentials": {"cell_angstrom": [10.5, 10.5, 29.0], "elements": "O O O Si O O Si Si O O O O O O Si O O Si Si O O O Si O O Si Si Si Si O O O Si Si O O O O O O O O O Si O Si O O O O O O Si Si Si O Si O Si O Si O O Si O Si Si O O O O O O O Hf O O O Hf O O O Hf O O O O Hf Hf Hf O Hf Hf Hf O Hf Hf O Hf O Hf Hf O O O Hf Hf O O O O O Hf O O O Hf O O O Hf Hf O Hf O Hf Hf O O O O O O O O O Hf O O O O O O O Pm O Pm O O O Pm O O O Pm O O Eu Eu O Pm Pm O O", "tags": "00101011101100111000011000001111010101111000110011001100011111110000110021212221121112122211212111211121221221111212221222212111111222112222121211111111111111111111", "positions_angstrom": [[1.993, 1.491, 8.697], [4.124, 2.274, 7.3], [3.798, 10.066, 13.937], [9.264, 4.665, 5.776], [8.562, 9.207, 10.21], [5.684, 2.677, 5.269], [4.638, 9.944, 9.364], [4.348, 2.356, 10.629], [7.734, 0.882, 10.036], [8.797, 4.752, 7.33], [6.908, 10.125, 12.447], [0.868, 5.65, 9.318], [2.145, 7.383, 7.76], [10.11, 0.345, 8.452], [6.172, 4.558, 10.536], [1.475, 10.376, 11.348], [3.576, 3.367, 9.606], [0.971, 0.713, 7.69], [4.201, 2.12, 5.694], [4.209, 0.537, 5.332], [8.827, 8.846, 5.786], [3.656, 2.189, 12.07], [8.66, 10.409, 9.056], [0.707, 1.694, 6.407], [6.186, 9.282, 5.765], [2.077, 8.446, 6.528], [9.853, 7.606, 6.095], [4.667, 9.713, 6.153], [3.621, 3.975, 15.042], [3.372, 9.1, 9.91], [7.469, 4.733, 11.527], [6.625, 4.636, 8.97], [0.854, 7.152, 8.725], [8.865, 4.009, 11.122], [7.365, 2.613, 7.4], [5.792, 3.008, 10.926], [4.688, 10.034, 7.742], [4.519, 0.956, 9.903], [9.909, 5.212, 11.476], [0.993, 8.107, 10.051], [2.618, 8.22, 12.321], [10.065, 7.369, 7.722], [2.804, 2.816, 5.121], [7.881, 3.848, 8.317], [4.769, 7.545, 13.579], [8.911, 2.514, 13.651], [1.689, 9.894, 7.132], [1.978, 3.761, 7.398], [1.09, 3.391, 10.754], [5.047, 5.584, 10.899], [3.549, 8.567, 5.852], [7.71, 10.076, 7.789], [3.48, 8.502, 13.711], [0.928, 4.979, 10.795], [2.926, 2.761, 8.267], [8.186, 3.61, 5.103], [1.425, 3.113, 6.013], [5.951, 9.345, 10.082], [9.79, 10.254, 14.837], [5.0, 4.132, 14.125], [7.226, 10.007, 10.88], [7.35, 2.455, 14.033], [9.19, 2.708, 12.039], [2.09, 8.977, 10.901], [9.304, 6.249, 5.359], [7.235, 2.443, 5.777], [7.643, 9.903, 6.178], [7.726, 0.898, 5.487], [8.84, 3.503, 9.587], [1.832, 5.704, 11.885], [0.268, 4.088, 5.442], [0.856, 7.983, 5.544], [8.271, 4.861, 23.845], [6.498, 6.904, 18.752], [1.727, 3.108, 23.469], [9.459, 4.881, 20.249], [8.268, 1.362, 23.84], [0.255, 10.11, 22.083], [9.642, 8.359, 22.37], [3.994, 6.654, 17.996], [1.489, 9.786, 18.091], [0.253, 3.111, 22.082], [5.265, 8.375, 18.178], [7.196, 1.663, 18.988], [1.714, 1.398, 19.719], [2.978, 10.116, 21.886], [1.612, 4.94, 19.82], [1.727, 10.109, 23.471], [1.728, 6.608, 23.464], [6.978, 6.609, 23.472], [5.098, 1.167, 16.339], [2.808, 3.151, 19.657], [4.393, 8.361, 22.367], [2.706, 10.119, 19.793], [3.022, 8.361, 23.837], [8.157, 10.297, 19.755], [8.132, 6.418, 19.774], [1.561, 6.903, 18.085], [6.974, 3.108, 23.469], [9.382, 3.9, 14.36], [8.298, 3.18, 19.746], [0.327, 4.926, 18.198], [0.578, 1.36, 23.897], [0.581, 0.234, 15.733], [3.022, 4.858, 23.835], [9.641, 1.359, 22.37], [2.581, 6.33, 16.304], [5.83, 8.363, 23.897], [5.503, 3.108, 22.079], [6.922, 4.626, 19.662], [9.387, 1.399, 20.242], [8.097, 6.508, 14.401], [5.345, 1.206, 18.326], [2.98, 6.611, 21.881], [1.628, 3.31, 17.94], [5.506, 6.611, 22.083], [4.389, 1.358, 22.369], [0.58, 4.862, 23.895], [9.491, 6.632, 18.303], [8.229, 10.11, 21.886], [6.976, 10.109, 23.469], [9.639, 4.86, 22.37], [8.272, 8.359, 23.843], [5.375, 4.97, 18.262], [0.58, 8.357, 23.896], [2.797, 6.656, 19.806], [0.145, 8.358, 18.72], [0.727, 5.569, 16.213], [6.407, 9.816, 18.99], [2.66, 5.19, 14.447], [4.52, 3.076, 18.484], [8.228, 6.609, 21.887], [0.256, 6.609, 22.075], [5.829, 4.859, 23.894], [4.215, 1.221, 20.197], [4.127, 5.004, 20.17], [4.392, 4.859, 22.365], [5.827, 1.359, 23.896], [2.974, 3.105, 21.882], [3.02, 1.361, 23.845], [9.365, 9.912, 18.264], [8.225, 3.113, 21.885], [9.081, 8.344, 20.23], [5.508, 10.11, 22.076], [2.934, 0.057, 16.083], [8.328, 10.284, 15.509], [7.068, 8.627, 14.51], [9.788, 1.141, 13.814], [3.839, 4.69, 16.51], [3.09, 2.46, 14.881], [1.326, 1.824, 12.302], [9.95, 8.782, 14.148], [5.546, 8.521, 16.286], [4.096, 8.332, 20.15], [10.286, 6.322, 13.982], [9.423, 3.447, 18.09], [3.977, 10.101, 18.161], [7.171, 4.594, 14.865], [3.843, 5.816, 12.57], [6.633, 4.6, 16.859], [0.163, 1.393, 17.855], [5.277, 1.521, 13.817], [2.616, 7.997, 15.071], [1.462, 8.353, 20.225]]}, "structure_after_r2SCAN": {"cell_angstrom": [10.5, 10.5, 29.0], "elements": "O O O Si O O Si Si O O O O O O Si O O Si Si O O O Si O O Si Si Si Si O O O Si Si O O O O O O O O O Si O Si O O O O O O Si Si Si O Si O Si O Si O O Si O Si Si O O O O O O O Hf O O O Hf O O O Hf O O O O Hf Hf Hf O Hf Hf Hf O Hf Hf O Hf O Hf Hf O O O Hf Hf O O O O O Hf O O O Hf O O O Hf Hf O Hf O Hf Hf O O O O O O O O O Hf O O O O O O O Pm O Pm O O O Pm O O O Pm O O Eu Eu O Pm Pm O O", "tags": "00101011101100111000011000001111010101111000110011001100011111110000110021212221121112122211212111211121221221111212221222212111111222112222121211111111111111111111", "positions_angstrom": [[1.993, 1.491, 8.697], [4.124, 2.274, 7.3], [3.801, 10.302, 13.812], [9.264, 4.665, 5.776], [8.554, 9.186, 10.185], [5.684, 2.677, 5.269], [4.64, 9.978, 9.35], [4.299, 2.355, 10.623], [7.732, 0.871, 10.036], [8.797, 4.752, 7.33], [6.934, 10.088, 12.429], [0.873, 5.664, 9.339], [2.145, 7.383, 7.76], [10.11, 0.345, 8.452], [6.136, 4.558, 10.537], [1.396, 10.48, 11.306], [3.564, 3.386, 9.6], [0.971, 0.713, 7.69], [4.201, 2.12, 5.694], [4.209, 0.537, 5.332], [8.827, 8.846, 5.786], [3.577, 2.105, 12.03], [8.664, 10.403, 9.051], [0.707, 1.694, 6.407], [6.186, 9.282, 5.765], [2.077, 8.446, 6.528], [9.853, 7.606, 6.095], [4.667, 9.713, 6.153], [3.534, 4.113, 14.878], [3.323, 9.204, 9.861], [7.424, 4.684, 11.554], [6.618, 4.604, 8.983], [0.854, 7.152, 8.725], [8.834, 4.011, 11.098], [7.365, 2.613, 7.4], [5.707, 3.046, 11.001], [4.688, 10.034, 7.742], [4.584, 1.002, 9.85], [9.812, 5.262, 11.435], [0.98, 8.172, 10.007], [2.674, 8.387, 12.245], [10.065, 7.369, 7.722], [2.804, 2.816, 5.121], [7.881, 3.848, 8.317], [4.83, 7.758, 13.452], [8.897, 2.47, 13.543], [1.689, 9.894, 7.132], [1.978, 3.761, 7.398], [1.233, 3.561, 10.972], [5.054, 5.653, 10.814], [3.549, 8.567, 5.852], [7.71, 10.076, 7.789], [3.55, 8.73, 13.611], [0.863, 5.101, 10.859], [2.926, 2.761, 8.267], [8.186, 3.61, 5.103], [1.425, 3.113, 6.013], [5.923, 9.338, 10.09], [9.912, 10.262, 14.684], [4.917, 4.172, 13.963], [7.224, 9.986, 10.859], [7.327, 2.413, 13.878], [9.232, 2.701, 11.947], [2.036, 9.106, 10.843], [9.304, 6.249, 5.359], [7.235, 2.443, 5.777], [7.643, 9.903, 6.178], [7.726, 0.898, 5.487], [8.856, 3.511, 9.567], [1.586, 6.055, 11.921], [0.268, 4.088, 5.442], [0.856, 7.983, 5.544], [8.201, 5.133, 23.494], [6.447, 7.173, 18.477], [1.657, 3.38, 23.118], [9.413, 5.133, 19.908], [8.199, 1.633, 23.49], [0.186, 10.381, 21.733], [9.572, 8.63, 22.02], [3.96, 6.93, 17.689], [1.48, 10.051, 17.807], [0.184, 3.382, 21.731], [5.24, 8.638, 17.876], [7.163, 1.916, 18.67], [1.704, 1.661, 19.402], [2.908, 10.388, 21.535], [1.575, 5.209, 19.472], [1.658, 10.381, 23.12], [1.658, 6.879, 23.114], [6.908, 6.88, 23.122], [5.018, 1.456, 16.075], [2.774, 3.432, 19.32], [4.324, 8.633, 22.017], [2.676, 10.364, 19.466], [2.952, 8.633, 23.486], [8.126, 10.572, 19.414], [8.093, 6.679, 19.435], [1.517, 7.169, 17.781], [6.905, 3.38, 23.119], [9.384, 3.847, 14.259], [8.254, 3.436, 19.401], [0.261, 5.152, 17.878], [0.509, 1.632, 23.546], [0.604, 0.486, 15.578], [2.952, 5.13, 23.485], [9.572, 1.631, 22.019], [2.559, 6.544, 16.08], [5.761, 8.634, 23.547], [5.434, 3.38, 21.729], [6.902, 4.886, 19.312], [9.358, 1.676, 19.902], [8.157, 6.669, 14.103], [5.308, 1.455, 18.049], [2.91, 6.882, 21.531], [1.591, 3.555, 17.638], [5.436, 6.882, 21.732], [4.319, 1.63, 22.019], [0.511, 5.134, 23.544], [9.457, 6.888, 17.991], [8.16, 10.381, 21.536], [6.907, 10.381, 23.119], [9.57, 5.131, 22.019], [8.202, 8.631, 23.492], [5.338, 5.239, 17.958], [0.511, 8.628, 23.545], [2.742, 6.925, 19.478], [0.106, 8.624, 18.394], [0.664, 5.822, 15.936], [6.375, 10.083, 18.684], [2.624, 5.367, 14.281], [4.527, 3.331, 18.242], [8.158, 6.881, 21.536], [0.186, 6.88, 21.725], [5.76, 5.131, 23.544], [4.178, 1.455, 19.877], [4.072, 5.284, 19.85], [4.323, 5.131, 22.015], [5.758, 1.63, 23.545], [2.905, 3.376, 21.532], [2.951, 1.632, 23.495], [9.377, 10.217, 17.978], [8.156, 3.384, 21.535], [9.04, 8.61, 19.89], [5.438, 10.382, 21.726], [2.882, 0.283, 15.862], [8.448, 10.122, 15.316], [7.07, 8.664, 14.31], [9.787, 1.091, 13.618], [3.777, 4.878, 16.326], [2.922, 2.616, 14.722], [1.311, 1.866, 12.343], [10.343, 8.826, 14.043], [5.584, 8.786, 16.018], [4.037, 8.603, 19.83], [10.357, 6.509, 13.778], [9.408, 3.647, 17.772], [3.952, 10.348, 17.843], [7.204, 4.718, 14.531], [3.734, 6.096, 12.386], [6.58, 4.924, 16.549], [0.184, 1.644, 17.669], [5.195, 1.731, 13.736], [2.708, 8.246, 14.975], [1.403, 8.609, 19.906]]}, "notes_on_the_results": {"known_limit": "Where our DFT code holds a lanthanide's 4f shell in the core, it uses pslibrary's PAW files with an added f projector. That projector was set by agreement with VASP, so a repeat in VASP isn't wholly independent. "}, "run_times": ["melt and quench of 2 cells with the learned potential PET-MAD, 64 runs (164 atoms): 1,916 to 7,999 s each on 4 vCPUs (AMD EPYC, Intel Xeon).", "r²SCAN relaxation in VASP, 128 runs (164 atoms): 861 to 7,116 s each on 16 vCPUs (AMD EPYC, Intel Xeon).", "HSE06 single point in VASP, 4 runs (164 atoms): 1,146 to 2,007 s each on 16 vCPUs (AMD EPYC)."]}